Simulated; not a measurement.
{"formula": "CaTi2Rh3", "space_group": "P4/mmm", "property": "orbital make-up of the electronic states", "method": {"name": "r²SCAN, with Löwdin's projections of the states", "program": "our DFT code", "known_error": "In our tests on 61 crystals, our DFT code and VASP agreed within 0.05 eV on a centre and 1 point on a share nine times in ten, but another choice of orbitals often changes a share by 10 to 60% of itself, and typically moves a centre by 0.1 eV, or by 0.3 for an early metal's d and 0.7 for a metal's p."}, "notes": ["Our DFT code projects the states on free atoms' orbitals, made orthogonal by Löwdin's method, and our own script averages over energy, so counts and shares are approximate.", "A shell's centre is the mean energy of the middle 80% of its filled states, over all its element's atoms, and its marks are the means around their 10% and 90% points. Its count includes its share of the bonds, so a formally empty shell has one too.", "Energies are from the Fermi level, and states are counted down to −12 eV, or −17 for Ti 3d. A shell may have gaps between its marks, so its centre is a mean and needn't be a level. Weight in a distant band can pull a mark far out, and the centre too.", "Densities of states are of both spins, and are converged to about 5%, except beside narrow peaks and in dips. Those at the Fermi level are averaged over about 0.1 eV, so beside a steep edge they take in its tail.", "The rest of the states lies in shells that aren't named, such as most elements' outer s, or in no orbital, as between the atoms. Most metals' empty p shells aren't projected on, so their neighbours' counts and shares take in part of that weight.", "The empty d shell of Ca is projected on for the shares, and not for the counts.", "The d shell of Ca is wide enough to take in part of the neighbours' states, so its weight at the Fermi level can be too high."], "structure": {"cell": {"a": 3.089, "c": 10.41}, "sites": [["Ca", "1a", 0, 0, 0], ["Ti", "2g", 0, 0, 0.3429], ["Rh", "1d", 0.5, 0.5, 0.5], ["Rh", "2h", 0.5, 0.5, 0.2154]], "relaxed_in": "r²SCAN", "starting_structure": "a calculated one from the Alexandria database"}, "values": {"filled_shells": {"Ti 3d": {"electrons_per_atom": 2.7, "centre_eV": -2.92, "lower_mark_eV": -4.6, "upper_mark_eV": -0.6}, "Rh 4d": {"electrons_per_atom": 8.4, "centre_eV": -3.05, "lower_mark_eV": -4.5, "upper_mark_eV": -1.5}}, "states_at_the_fermi_level_per_eV_per_atom": 0.63, "mean_states_per_eV_per_atom_in_ranges_from_the_fermi_level": {"−1.5 to 0 eV": 0.54, "−0.3 to 0 eV": 0.56, "0 to 0.3 eV": 0.64, "0 to 1.5 eV": 1.14}, "shares_at_the_fermi_level_percent": {"Ti 3d": 40, "Rh 4d": 32, "Ca 3d": 11, "the rest": 17}, "states_at_the_fermi_level_per_eV_per_atom_of_its_element": {"Ca 3d": 0.41, "Ti 3d": 0.75, "Rh 4d": 0.4}}, "ground_state": {"method": "r²SCAN", "program": "our DFT code", "energy_above_hull_meV_per_atom": 0, "magnetic_order": "none"}, "notes_on_the_results": {"notes": ["Within 1.5 eV of the Fermi level the density of states, per eV and atom and averaged over about 0.1 eV, is highest (1.67) at +1.30 eV. Within 1.5 eV of the Fermi level it is lowest (0.38) at −0.55 eV."]}, "run_times": {"this_property": ["Our DFT code, r²SCAN single point with density of states, 2 runs (6 atoms, 576 k-points, 3,087-point k-mesh for the density of states): 28 s each on 4 vCPUs (AMD EPYC).", "Of these, the runs added for the analysis of the shells (methods run: r²SCAN) used 1.9 vCPU-minutes.", "Of these, the runs added for the analysis of the Fermi level (methods run: r²SCAN) used 1.9 vCPU-minutes.", "A calculation may also rest on runs that weren't added for it."]}}